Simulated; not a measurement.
{"formula": "Ba3SrCu2", "space_group": "C2/m", "property": "Bader charges", "method": {"name": "r²SCAN+rVV10, with Bader's analysis of the density", "program": "our DFT code", "known_error": "In our tests on over 100 crystals, our DFT code's and VASP's mean charges of an element differed by 0.01 e in the median, and by about 0.3 e at most, in perchlorates, where our DFT code's match a calculation with all the electrons."}, "notes": ["Sites are numbered by element in the order of the structure's list, and are given only where an element's atoms differ by 0.05 e or more.", "A range is over the atoms of one site, which the magnetic order or its distortion makes unlike.", "A Bader charge is not an oxidation state: in a salt it's usually smaller, and in an alloy it also counts how the atoms share the space.", "Our own script averages the atoms' charges, and gives any maximum of the density on a bond between two like atoms of a non-metal or metalloid to those atoms.", "Electrons between the atoms, as in an electride, count as an atom's unless the density has a maximum there.", "The remaining notes are on the crystal's structure and ground state.", "r²SCAN+rVV10 can give a metal moments that are too large, or that the real one lacks, and can choose the wrong order."], "caution": "The crystal's structure or ground state is in some doubt; see the notes after the results.", "structure": {"cell": {"a": 19.877, "b": 4.422, "c": 14.473, "beta": 126.25}, "sites": [["Ba", "4i", 0.0873, 0, 0.451], ["Ba", "4i", 0.0901, 0, 0.9459], ["Ba", "4i", 0.3381, 0, 0.7383], ["Sr", "4i", 0.3368, 0, 0.2325], ["Cu", "4i", 0.2599, 0, 0.4724], ["Cu", "4i", 0.2599, 0, 0.9712]], "relaxed_in": "r²SCAN+rVV10", "starting_structure": "a calculated one from the Alexandria database"}, "values": {"mean_charges_e": {"Ba": 0.57, "Sr": 0.54, "Cu": -1.13}, "charges_of_unlike_sites_e": {"Ba1": 0.64, "Ba2": 0.5, "Ba3": 0.58, "Sr": {"from": 0.51, "to": 0.57}, "Cu1": -1.06, "Cu2": -1.2}, "mean_basin_volumes_Å3": {"Ba": 48.9, "Sr": 44.8, "Cu": 32.5}}, "ground_state": {"method": "r²SCAN+rVV10", "program": "our DFT code", "energy_above_hull_meV_per_atom": 24, "magnetic_order": "ferromagnetic"}, "notes_on_the_results": {"notes": ["The remaining notes are on the crystal's structure and ground state.", "A distortion to a lower symmetry shifts atoms by up to 0.01 Å, which is averaged out in the structure that is given."]}, "run_times": {"this_property": ["Our DFT code, r²SCAN+rVV10 single point with Bader charges, with its SCF unconverged (24 atoms, 144 k-points, spin-polarised): 19 min on 16 vCPUs (AMD EPYC).", "Our DFT code, r²SCAN+rVV10 single point with Bader charges (24 atoms, 144 k-points, spin-polarised): 36 min on 32 vCPUs (Intel Xeon).", "Together these used 24 vCPU-hours."]}}